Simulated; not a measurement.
{"formula": "NaHg2O2Cl", "space_group": "P6_222", "property": "spin–orbit splittings at the band edges", "method": {"name": "r²SCAN with spin–orbit coupling", "program": "dft", "known_error": "In our tests on 11 semiconductors with no atom heavier than tellurium, r²SCAN's split-off energies were typically 5% under the measured ones (in Carrier and Wei, arXiv:cond-mat/0403409), while its gaps are usually too narrow, and its spin splittings have had only one test against measurement (Sakano et al., arXiv:1205.3005)."}, "notes": ["The bands, and so the gap, were made self-consistent with spin–orbit coupling, with no atom moved.", "Coordinates of k are in the reciprocal axes of the conventional cell.", "The remaining notes are on the crystal's structure and ground state.", "The gap in r²SCAN is typically 20 to 30% too narrow, by our tests."], "structure": {"cell": {"a": 6.543, "c": 9.615}, "sites": [["Na", "3a", 0, 0, 0], ["Hg", "6f", 0.5, 0, 0.1724], ["O", "6j", 0.1472, 0.2944, 0.5], ["Cl", "3d", 0.5, 0, 0.5]], "relaxed_in": "r²SCAN", "starting_structure": "a calculated one from the Open Quantum Materials Database"}, "values": {"r²SCAN_gap_without_the_coupling_eV": 2.47, "r²SCAN_gap_with_the_coupling_eV": 2.43, "valence_top_at": "near k = (0.5, 0, 0.04)", "conduction_bottom_at": "Γ", "valence_spin_splitting_meV": 7, "valence_spin_splitting_coefficient_α_eV_Å": 0.13, "conduction_spin_splitting_meV": 0, "conduction_spin_splitting_coefficient_α_eV_Å": "under 0.05"}, "ground_state": {"method": "r²SCAN", "program": "dft", "energy_above_hull_meV_per_atom": 0, "magnetic_order": "none"}, "notes_on_the_results": {"notes": ["Without the coupling, the valence edge at A has three levels within 183 meV. With it, the second pair of levels there lies 166 meV lower than the first, and the third 178 meV lower. The closest fit to one threefold level has a split-off energy of 17 meV. That doesn't count as a value, since the fit misses one of the levels by 7.9 meV.", "Without the coupling, the conduction edge isn't a threefold level that lies clear of the other bands, so it gets no split-off energy.", "Spins at the valence edge: the band's two branches lie 7.0 meV apart. The edge lies 0.027 Å⁻¹ from M, where time reversal makes them meet, and 1.5 meV higher than the band there. Near M they part by 2αk, with a linear coefficient α of 0.13 eV Å along [0 0 1], 0.09 along [0 1 0], and under 0.05 at right angles to both. The spins keep mostly to one axis, along [0 0 1]. Their component along it makes up 93% of their squared length, with each direction of k weighted by its splitting squared. But the spin–orbit field that splits the branches keeps less to one axis than the spins do, since they follow it more fully along some axes than along others. The field's share, which is the largest α² over the sum of α² along α's three principal axes, is 62%, and counts as the overall share. Rashba's pattern makes up 0% of the spins' squared length, with the same weights.", "Spins at the conduction edge: the band's two branches lie within 1 meV of each other. Near Γ they have no splitting that is linear in k, or one with a coefficient under 0.05 eV Å."]}, "run_times": {"this_property": ["r²SCAN+SOC single point with band energies (18 atoms, 48 k-points, with a search for the band edges over many further k-points): 26 s on 16 vCPUs (AMD EPYC)."]}}